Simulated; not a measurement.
{"formula": "CaSiAs2", "space_group": "I-42d", "property": "spin–orbit splittings at the band edges", "method": {"name": "r²SCAN with spin–orbit coupling", "program": "dft", "known_error": "In our tests on 11 semiconductors with no atom heavier than tellurium, r²SCAN's split-off energies were typically 5% under the measured ones (in Carrier and Wei, arXiv:cond-mat/0403409), while its gaps are usually too narrow, and its spin splittings have had only one test against measurement (Sakano et al., arXiv:1205.3005)."}, "notes": ["The bands, and so the gap, were made self-consistent with spin–orbit coupling, with no atom moved.", "Coordinates of k are in the reciprocal axes of the conventional cell.", "The remaining notes are on the crystal's structure and ground state.", "The gap in r²SCAN is typically 20 to 30% too narrow, by our tests."], "values": {"r²SCAN_gap_without_the_coupling_eV": 1.25, "r²SCAN_gap_with_the_coupling_eV": 1.23, "valence_top_at": "Γ", "conduction_bottom_at": "near k = (0.67, 0, 0)", "valence_spin_splitting_meV": 0, "valence_spin_splitting_coefficient_α_eV_Å": 0.12, "conduction_spin_splitting_meV": 17}, "structure": {"cell": {"a": 6.816, "c": 8.319}, "sites": [["Ca", "4a", 0, 0, 0], ["Si", "4b", 0, 0, 0.5], ["As", "8d", 0.322, 0.25, 0.125]], "relaxed_in": "r²SCAN", "starting_structure": "a calculated one from the Alexandria database"}, "ground_state": {"method": "r²SCAN", "program": "dft", "energy_above_hull_meV_per_atom": 73, "magnetic_order": "none"}, "notes_on_the_results": {"notes": ["Without the coupling, neither edge is a threefold level that lies clear of the other bands, so no split-off energy is given.", "Spins at the valence edge: the band's two branches lie within 1 meV of each other. Near Γ they part by 2αk, with a linear coefficient α of 0.12 eV Å across [0 0 1] and next to nothing along it. The spins turn the opposite way to k as k goes round the point, in Dresselhaus's pattern. Their component along any one axis makes up at most 50% of their squared length, with each direction of k weighted by its splitting squared. Rashba's pattern makes up 0% of the spins' squared length, with the same weights.", "Spins at the conduction edge: the band's two branches lie 17 meV apart. The edge is a valley away from the k-points at which time reversal makes them meet, so it has no linear coefficient."]}, "run_times": {"this_property": ["r²SCAN+SOC single point with band energies (8 atoms, 75 k-points, with a search for the band edges over many further k-points): 23 s on 16 vCPUs (AMD EPYC)."]}}